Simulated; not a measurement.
{"formula": "Si", "space_group": "Fd-3m", "property": "point defect", "of": {"defect": "Co on Si's site"}, "method": {"name": "r²SCAN supercell at one k-point, searched from several starting structures in PBEsol, corrected for its size, and set against HSE06's band edges, with the energies of the states that are stable or nearly so from a larger supercell of 128 atoms", "program": "VASP 6.6.1, with our DFT code for the band edges and the permittivity, and pydefect 0.10.1 for the correction", "known_error": "Twenty-nine levels of Ti to Cu, nearly all in tetrahedral semiconductors, were 0.2 eV from measured ones on average, but both in gaps of over 3.5 eV were 0.8 too high; formation energies were 0.5 eV off for Schottky and Frenkel pairs, nearly all in halides, and a like calculation of neutral oxygen vacancies was 0.8 eV off; those tests had no larger supercell. This method failed a later check on 3d metals on a host atom's site, though it would have passed without the cases in Ge. It missed 8 of 35 measured levels, and we allowed at most a fifth. With each missed one put at a band edge, it was off by 19% of the gap on average, and a guess of mid-gap by 23%. That leaves out 10 more, which it hadn't been run for. Of the 19 in hosts other than Ge it missed 1, and was off by 10%, against that guess's 24%."}, "structure": {"origin_choice": 2, "cell": {"a": 5.444}, "sites": [["Si", "8a", 0.125, 0.125, 0.125]], "relaxed_in": "r²SCAN", "starting_structure": "a measured one from the Crystallography Open Database"}, "values": {"host_band_gap_eV": 1.15, "stable_charges": [1, 0, -1], "transition_levels": [{"charges": "+1/0", "above_valence_band_eV": 0.27, "below_conduction_band_eV": 0.87}, {"charges": "0/-1", "above_valence_band_eV": 0.82, "below_conduction_band_eV": 0.33}], "formation_energy_with_fermi_level_at_valence_band_top_eV": {"+1": 2.79, "0": 3.06, "-1": 3.88, "-2": 5.26, "-3": 7.16}, "formation_energy_with_fermi_level_in_mid_gap_eV": 3.06, "growth_for_these_energies": {"favours_the_defect": "most", "chemical_potentials_from_elements_at_0_K_eV": {"Co": -1.2, "Si": 0.0}, "in_equilibrium_with": ["solid CoSi₂ from the Materials Project"]}, "unpaired_electrons": {"+1": 0, "0": 1, "-1": null}, "capture_of_a_carrier": {"charge_before": -1, "captures": "hole", "zero_phonon_line_eV": 0.82, "relaxation_energy_eV": 0.3, "mean_phonon_energy_meV": 30, "huang_rhys_factor": 10.0, "classical_barrier_to_nonradiative_capture_eV": 0.22, "emission_peak_if_radiative_eV": 0.51, "emission_width_at_300_K_eV": 0.31}}, "measured": ["Measured on Si (Fd-3m): defect level above the valence band 0.21 eV (single crystal, for Co, donor, assignment to isolated Co disputed).", "Measured on Si (Fd-3m): defect level above the valence band 0.4 eV (for Co, single donor, substitutional Co).", "Measured on Si (Fd-3m): defect level above the valence band 0.39 eV (for Co, acceptor).", "Measured on Si (Fd-3m): defect level above the valence band 0.23 eV (for Co, donor, substitutional (uncertain)).", "Measured on Si (Fd-3m): defect level above the valence band 0.4 eV (for Co, donor, thermal and optical).", "Measured on Si (Fd-3m): defect level above the valence band 0.352 eV (single crystal, for Co, donor, emission activation energy, T^2 prefactor, field 1e4 V/cm, thermal emission transients).", "Measured on Si (Fd-3m): defect level above the valence band 0.41 eV (for Co, donor, substitutional, activation energy).", "Measured on Si (Fd-3m): defect level below the conduction band 0.53 eV (for Co, acceptor, defect configuration uncertain, Hall effect or DLTS).", "Measured on Si (Fd-3m): defect level below the conduction band 0.39 eV (for Co, single acceptor, substitutional Co, n-type, DLTS and Laplace DLTS).", "Measured on Si (Fd-3m): defect level below the conduction band 0.217 eV (single crystal, for Co, acceptor, substitutional, one of two acceptor levels)."], "ground_state": {"method": "r²SCAN", "program": "our DFT code", "energy_above_hull_meV_per_atom": 0, "magnetic_order": "none"}, "notes_on_the_results": {"notes": ["Charges from +1 to −3 were calculated, in a supercell of 54 atoms whose images lie 11.5 Å apart. There, at one mean-value k-point, away from Γ, VASP relaxed 25 defect structures with PBEsol, and then, with r²SCAN, the best at each charge that the defect held. A relaxation stops, often at its first step in the second functional, once it is predicted to gain under 4 meV more in the first or 8 meV in the second, and that gain is counted. One that runs out of steps may have up to 50 meV left. The size correction (after Kumagai and Oba) uses a static permittivity of 11.7.", "Aligned by the mean electrostatic potential, HSE06's valence-band top lies 0.27 eV below r²SCAN's, and its conduction-band bottom 0.09 eV above r²SCAN's, whose gap is 0.79 eV with the supercell's settings. Unless it is said below, a deep level stays put while those edges move, so its depth changes by that edge's shift.", "With r²SCAN, VASP also relaxed the states that are stable or nearly so in a larger supercell, of 128 atoms whose images lie 15.4 Å apart, and corrected them likewise. That changed their energies by −0.07 eV at +1, +0.09 eV at 0, +0.15 eV at −1 and +0.15 eV at −2. The results include those changes, while the structures, the relaxation that follows a capture and any other state's energy are the first cell's. Counting from the valence-band top, the first cell alone gave (+1/0) at 0.12 eV; (0/−1) at 0.75 eV. A still larger cell might move (+1/0) by up to as much again, either way.", "At a charge of −1, it has 4 Si at 2.18 to 2.22 Å, where Si had 4 Si at 2.36 Å, and lies 0.3 Å off the site. At a charge of 0, with one unpaired electron and 79% of the atoms' spin on one Co, it has 4 Si at 2.25 Å, where Si had 4 Si at 2.36 Å. At a charge of +1, it has 4 Si at 2.27 Å, where Si had 4 Si at 2.36 Å.", "At a charge of −1 the defect can capture a hole from the valence-band top, which frees 0.82 eV. The atoms then move, by 2.6 amu^½ Å in mass-weighted distance, and give 0.30 eV to phonons, so the emission peaks at 0.51 eV. By the forces that set off that motion, the phonons' mean energy is 30 meV, and so the Huang–Rhys factor is 10.0. That makes the band 0.23 eV wide at half its height in the cold, and 0.31 eV at 300 K. The two states' parabolas cross 0.22 eV up, which is the classical barrier to capture without light. Any error in HSE06's gap passes into these energies. Stiff modes rule the phonons' mean energy, so the Huang–Rhys factor is a lower bound. This isn't the light of a transition within Co's own d or f shells, which wasn't calculated. In our tests in GaN, this method's emission peaks were 0.15 to 0.9 eV too low.", "Where Co has a partly filled d or f shell, its levels are less sure, since r²SCAN misplaces such a shell. The spin isn't settled, since in the first supercell, with two unpaired electrons the charge of −1 lies only about 0.02 eV higher than with none.", "The size correction reaches 1.6 eV in the first supercell, so the energy at a charge of −3 is less sure. Only the nearest neighbours are listed, so longer bonds may be left out.", "The functionals r²SCAN, HSE06 and DD-RSH-CAM disagree on whether this defect can turn positive (a donor level) or negative (an acceptor level): in r²SCAN it is stable at a charge of +1, 0 and −1; in HSE06 at 0 and −1; in DD-RSH-CAM at 0. A level counts here however deep it is, and needn't dope the crystal. The one level that can be compared is (0/−1): r²SCAN and HSE06 put it 71% and 93% of the way up their gaps, and differ by 22% of the gap. These results aren't independent: each hybrid starts from r²SCAN's structures and spins and tries no other charge, and r²SCAN takes HSE06's band edges.", "Across a series of dopants on Si's site in this crystal, r²SCAN, HSE06 and DD-RSH-CAM agree on the trend of the levels that all three give as values. Among 11 dopants, 61 pairs of those levels have the same charges and lie at least 5% of the gap apart in some functional, and all three put 61 of these pairs in the same order. That leaves out any level that one of them doesn't settle, on which they may agree less. On whether a dopant can turn positive, negative, both or neither anywhere in the gap, they agree for 14 of the 19 whose stable charges all three give.", "The remaining notes are on the crystal's structure and ground state.", "At its size, the gap in r²SCAN is typically 20 to 40% too narrow, by our tests, and can be under half the real one."]}, "run_times": {"this_property": ["Our DFT code, r²SCAN single point (2 atoms, 6×6×6 k-mesh): 5 s on 4 vCPUs (Intel Xeon).", "Our DFT code, HSE06 single point with band energies (2 atoms, 7×7×7 k-mesh, bands at 3 k-points): 4 s on 16 vCPUs (Intel Xeon).", "Our DFT code, r²SCAN single point with band energies (2 atoms, 432 k-points, bands at 4 k-points): 5 s on 4 vCPUs (Intel Xeon).", "Our DFT code, r²SCAN DFPT Γ-point phonons, permittivity and Born charges with their ground state (2 atoms, 7×7×7 k-mesh, 12×12×12 k-mesh for the density and further k-points of its own for the field's response): 14 s on 4 vCPUs (Intel Xeon).", "pydefect, finite-size charge corrections, 31 runs: 1 to 3 s each on 4 vCPUs (AMD EPYC), summing to 64 s.", "Its runs, timed or not, include those on the perfect crystal, and any on an element, but not those behind its hull of competing phases."]}}